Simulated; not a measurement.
{"formula": "Zn2SnO4", "space_group": "P4_122", "property": "doping limits", "method": {"name": "r²SCAN supercells of the charged native defects, at one k-point, corrected for their size, and set against HSE06's band edges, with the energies of some that come near setting a limit from a larger supercell of 280 atoms", "program": "VASP 6.6.1, with our DFT code for the band edges and the permittivity, and pydefect 0.10.1 for the correction", "known_error": "Where two crystals' limits differed by 0.75 eV or more, the one with the lower value had reached the higher measured carrier density in 26 of 26 p-type pairs, mostly against three oxides, and 36 of 47 n-type ones, and in wide gaps the limits can be too hopeful by 0.7 eV or more."}, "notes": ["The limits are from vacancies of Zn, Sn and O; interstitial Zn, Sn and O; the antisites O on Zn, O on Sn, Zn on O, Sn on O, Sn on Zn and Zn on Sn. Net charges are in brackets, with any spin. With its electrons paired, each is taken at its usual charges, or, if it has none, at growing charges of both signs, up to one that is too great for it, and beyond 4 only as far as its ions' full charges lead. Unpaired electrons are tried where one of those states has a level for them. A listed state needn't be the defect's stable one anywhere in the gap, and at a high charge may include carriers that the host traps beside it. The supercell has 112 atoms, and its images lie 12.2 Å apart. There, at one mean-value k-point, away from Γ, VASP relaxed 116 defect structures with PBEsol, and then, with r²SCAN, each defect's best at each charge that it held. A relaxation stops, often at its first step in the second functional, once it is predicted to gain under 4 meV more in the first or 8 meV in the second, and that gain is counted. One that runs out of steps may have up to 50 meV left. The size correction (after Kumagai and Oba) uses a static permittivity of 11.0.", "A limit is the Fermi level at which the first of these native defects costs nothing, and says nothing of whether a dopant dissolves or is shallow.", "The remaining notes are on the crystal's structure and ground state.", "The gap of an oxide of Zn, Cd, In or tetravalent Sn in r²SCAN is often half the real one."], "caution": "Some of these results are doubtful; see the notes after them.", "values": {"host_band_gap_eV": 3.26, "p_type_limit_above_valence_band_eV": 1.63, "n_type_limit_below_conduction_band_eV": -0.68, "growth_for_these_limits": "the best for each doping"}, "structure": {"cell": {"a": 6.133, "c": 8.615}, "sites": [["Zn", "4a", 0, 0.2249, 0], ["Zn", "4c", 0.2538, 0.2538, 0.375], ["Sn", "4b", 0.5, 0.234, 0], ["O", "8d", 0.0102, 0.2554, 0.7561], ["O", "8d", 0.2574, 0.4776, 0.9901]], "relaxed_in": "r²SCAN", "starting_structure": "a calculated one from the Alexandria database"}, "ground_state": {"method": "r²SCAN", "program": "our DFT code", "energy_above_hull_meV_per_atom": 8, "magnetic_order": "none"}, "notes_on_the_results": {"notes": ["Aligned by the mean electrostatic potential, HSE06's valence-band top lies 0.96 eV below r²SCAN's, and its conduction-band bottom 0.29 eV above r²SCAN's, whose gap is 2.01 eV with the supercell's settings. These values leave out spin–orbit coupling, which hardly changes the ground state's gap. The chemical potentials are bounded by the crystal's competing phases, calculated in our DFT code with r²SCAN at 0 K, and by O₂ at 1000 K and 1 bar, with free energies from CODATA and the NIST-JANAF tables. Any lower form of its own formula is ignored. These energies put the crystal 8 meV per atom above its competing phases of other formulas, which is within the functional's error, so it is taken as level with them, which narrows the chemical potentials' range or fixes them.", "With r²SCAN, VASP also relaxed the defects that come within 0.2 eV of setting a limit in a larger supercell, of 280 atoms whose images lie 16.2 Å apart, and corrected them likewise. That changed their energies by −0.05 eV for Sn on Zn (2+) and −0.04 eV for Zn on Sn (2−). The results include those changes, while the structures and the other defects' energies are the first cell's. The first cell alone gave a p-type limit of 1.61 eV and an n-type limit of −0.70 eV. In our tests, doubling the cell once more moved such defects' pinning levels by 0.03 eV on average, either way, and by 0.16 at most.", "p-type limit: 1.63 eV, counted from the valence-band top into the gap. With the Fermi level there, Sn on Zn (2+) costs nothing. This is with chemical potentials, counted from the elements at 0 K, of −2.17 eV for Zn, −3.41 eV for Sn and −1.10 eV for O, in equilibrium with O₂ gas at 1000 K and 1 bar, solid SnO₂ from the Materials Project and solid ZnO from the Materials Project.", "In that growth, with the Fermi level at the valence-band top, the formation energies, in the order in which the donors would pin it, are −3.27 eV for Sn on Zn (2+), −1.60 eV for interstitial Zn (2+), −1.44 eV for the O vacancy (2+), −2.54 eV for interstitial Sn (4+), −1.98 eV for Zn on O (4+), −0.92 eV for Sn on O (4+), −0.49 eV for Zn on O (3+, spin 1/2), 0.27 eV for interstitial Sn (3+, spin 1/2), 0.77 eV for Zn on O (2+), 1.57 eV for Sn on O (3+, spin 1/2), 0.78 eV for the O vacancy (+, spin 1/2), 2.17 eV for interstitial Sn (2+), 4.14 eV for Sn on O (2+), 4.56 eV for O on Zn (2+), 5.09 eV for O on Zn (+, spin 1/2) and 6.39 eV for O on Sn (+, spin 1/2). For a lower form of interstitial Sn (4+) there is only a rough estimate from PBEsol, by which it would pin the Fermi level later. Sn on Zn (2+) has 6 O at 2.03 to 2.11 Å, where Zn had 6 O at 2.05 to 2.21 Å.", "n-type limit: −0.68 eV, counted from the conduction-band bottom into the gap, and so inside the band. Only with the Fermi level there would Zn on Sn (2−) cost nothing. This is with chemical potentials, counted from the elements at 0 K, of −0.47 eV for Zn, 0.00 eV for Sn and −2.80 eV for O, in equilibrium with elemental Sn, solid SnO₂ from the Materials Project and solid ZnO from the Materials Project.", "In that growth, with the Fermi level at the conduction-band bottom, the formation energies, in the order in which the acceptors would pin it, are 1.37 eV for Zn on Sn (2−), 1.87 eV for the Zn vacancy (2−), 6.18 eV for the Sn vacancy (4−), 7.48 eV for O on Zn (4−), 6.37 eV for the Sn vacancy (3−, spin 1/2), 4.66 eV for interstitial O (2−), 7.07 eV for O on Zn (3−, spin 1/2), 10.19 eV for O on Sn (4−), 2.66 eV for Zn on Sn (−, spin 1/2), 9.98 eV for O on Sn (3−, spin 1/2), 6.70 eV for O on Zn (2−), 4.49 eV for the Zn vacancy (−, spin 1/2), 4.76 eV for interstitial O (−, spin 1/2), 9.98 eV for O on Sn (2−), 7.57 eV for O on Zn (−, spin 1/2) and 10.71 eV for O on Sn (−, spin 1/2). Where a defect costs more at a greater charge, by these energies it never takes that charge with the Fermi level in the gap. Zn on Sn (2−) has 6 O at 2.04 to 2.22 Å, where Sn had 6 O at 2.03 to 2.11 Å.", "HSE06 often falls short in a gap this wide. DD-RSH-CAM, a hybrid whose exact exchange follows the crystal's screening in r²SCAN, puts the band edges 4.7 eV apart, by our DFT code and without spin–orbit coupling. In oxides that is often 0.5 eV or more too wide. With its edges in place of HSE06's, the same defects would give a p-type limit of 2.84 eV and an n-type limit of −0.42 eV. In our tests on four oxides and nitrides, published n-type limits lay within about 0.2 eV of DD-RSH-CAM's, and three p-type ones between the two hybrids'.", "Interstitial Zn (3+), O on Zn (4+), O on Zn (3+), O on Sn (2+), Sn on O (6+) and Sn on O (5+) are left out, since each doesn't hold that charge here, and takes electrons from the valence band or from distant atoms. O on Sn (6−), O on Sn (5−), Zn on O (2−), Zn on O (−), Sn on O (2−) and Sn on O (−) are left out, since each doesn't hold that charge here, and gives electrons to the conduction band or to distant atoms. Whether a defect holds a charge was tested only in PBEsol or r²SCAN, so a state that is left out might be held with the Fermi level between r²SCAN's band edge and HSE06's. The n-type limit lies beyond r²SCAN's own band edge, so such a state could pin the Fermi level sooner. A hole or an electron in a wide orbital that is made of a band's own states is taken to move with that band's edge from r²SCAN to HSE06. The formation energies above include that change, which is 0.29 eV for interstitial Sn (3+, spin 1/2) and 0.96 eV for the Zn vacancy (−, spin 1/2)."]}, "run_times": {"this_property": ["Our DFT code, HSE06 single point with band energies (28 atoms, 32 k-points, bands at 2 k-points): 2.3 min on 16 vCPUs (AMD EPYC).", "Our DFT code, r²SCAN single point with band energies (28 atoms, 64 k-points, bands at 4 k-points): 20 s on 4 vCPUs (AMD EPYC).", "Our DFT code, r²SCAN DFPT Γ-point phonons, permittivity and Born charges with their ground state (28 atoms, 54 k-points, further k-points of its own for the field's response): 2.7 min on 16 vCPUs (AMD EPYC).", "pydefect, finite-size charge corrections, 151 runs: 2 to 4 s each on 4 vCPUs, summing to 6.4 min.", "Our DFT code, r²SCAN DFPT permittivity and Born charges with their ground state (28 atoms, 54 k-points, further k-points of its own for the field's response): 70 s on 16 vCPUs (AMD EPYC).", "Our DFT code, RPA@r²SCAN dielectric matrix at one q-point with its ground state (28 atoms, 2 k-points, 1,352 empty bands, 150 eV screening cutoff): 41 s on 16 vCPUs (AMD EPYC).", "Our DFT code, DD-RSH-CAM single point (28 atoms, 32 k-points): 1.7 min on 16 vCPUs (AMD EPYC).", "Our DFT code, DD-RSH-CAM's screened stand-in single point with band energies (28 atoms, 32 k-points, bands at 2 k-points): 2.4 min on 16 vCPUs (AMD EPYC).", "Its runs, timed or not, include those on the perfect crystal, and any on an element, but not those behind its hull of competing phases."]}}